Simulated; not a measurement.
{"film": "amorphous InGaZnO₄ of low density (5.53 g/cm³)", "defect": "one H in an oxygen vacancy", "method": "Plane-wave PAW DFT in VASP 6.6.1, with the potentials In_d, Ga_d_GW, Zn, O and H, at 450 eV, in a periodic amorphous cell of about 72 metal atoms, made self-consistent at the one k-point (¼, ¼, ¼). Each run begins with a rough one in PBEsol, which in a charged cell gives a BRMIX warning, as it starts from neutral atoms. Every run is a single point at a structure that r²SCAN relaxed in our DFT code, in a cell that a learned potential had quenched. A defect's structure is a minimum from a search about one site. It needn't be the lowest there, nor its charge the stable one. The cell has one defect for about 100 O, and a uniform background cancels any charge. Its O are matched to the perfect film's by the least movement, which also names any vacant site, and a distance from the defect is from the nearest of that site and its H. r²SCAN and LAK are meta-GGAs, and HSE06 is a screened hybrid. A quadrupole coupling, as NMR sees it, is C_Q = eQV_zz/h, where V_zz is the largest principal value in size of the electric field gradient at the nucleus, with the atoms at rest and no spin. η is that tensor's asymmetry, from 0 to 1, and near 1 the sign of C_Q means little. Q is 2.85783 for ²H, −25.58 for ¹⁷O, 772 for ¹¹⁵In, 107 for ⁷¹Ga and 122 for ⁶⁷Zn, in mb (Pyykkö, Mol. Phys. 116, 1328, 2018), the last good to 8%. The cores are frozen, so their polarisation is left out. The atoms described are any H, any hydroxyl's O, the nearest metal to any H on metal and, where electrons are trapped, the nearby metal or pair of metals whose spheres gain most s electrons in r²SCAN. Beside an H, those must also match the metals that hold the electrons in our DFT code. If that leaves no O or no metal, the most changed one is added, which is that within 4 Å whose 1s level the defect moves most, up or down. In, Ga and Zn count as bonded to O within 2.65, 2.35 and 2.5 Å, and to H within 2.45, 2.2 and 2.25, and H to O within 1.3.", "film's_making": "The film is modelled by 8 cubic, periodic and stoichiometric cells of 168 atoms, with no surface and no hydrogen of their own. A learned potential cooled each from a melt, at 10 K/ps from 1,900 to 700 K, in a swollen box that it then released, which left it less dense, with wider voids. r²SCAN relaxed the cells to zero pressure, though a cube keeps a shear stress of about 1 GPa, and aged them: it put a vacancy (neutral, and +2) or a proton at each O, or a hydride beside each metal atom, relaxed, undid that and relaxed again, and kept any form that was over 0.04 eV lower with no O–O or metal–metal bond. A wider search can still find lower ones. A sputtered or ALD film isn't made so, and its structure may differ.", "known_errors": "Against PySCF's r²SCAN with all electrons in 11 small molecules, the gradients at In, Ga and Zn were on average 10 to 12% too small with the usual potentials, and 2 to 4% with semicore ones, which free the next s and p shells. With either they were about 4% too small at O, and 3% too large at H. In four cells of amorphous InGaZnO₄, semicore potentials raised In's by 10%, Ga's by 9% and Zn's by 4%. No value here is corrected for that. In five defects' cells with the usual potentials, a cutoff of 600 eV or four k-points moved an element's in r²SCAN by under 1% on average. No larger cell was tried, and no second code has repeated a film.", "lab_check": "Against seven measured couplings of Zn, Ga and O in crystalline oxides and hydroxides, r²SCAN's median miss was 20%, which misses our bar of 15%, LAK's 20% and HSE06's 18%. r²SCAN's were 20 to 26% too small at three Ga, 43% at the one Zn, and up to 17% too large at three O. With semicore potentials, which we tried afterwards, its median miss was 18%. We found none at In or H, or in a film.", "series": "Quadrupole couplings: single H atoms in oxygen vacancies in amorphous InGaZnO₄ of low density (5.53 g/cm³)", "cell": {"name": "cell 4, site 86", "atoms_with_no_defect": "In24 Ga24 Zn24 O96", "side_Å": 13.16, "film's_density_g/cm³": 5.53}, "charge": "+1", "hydrogen_is": "H on metal", "metals_about_the_vacant_site_in_the_perfect_film": "InGaZn", "atoms_within_4_Å_of_the_defect_or_described_below,_by_their_numbers_in_this_cell,_xyz_in_Å": "the vacant site: 0.30 -0.13 0.04; H 167: 0.00 0.00 0.00; Ga 47: -0.57 -0.80 -1.30; Zn 50: -0.93 0.80 1.28; In 16: 1.63 -1.42 1.41; O 106: 1.12 -1.40 -1.87; O 153: 0.35 -0.30 2.57; O 122: 2.82 -0.16 0.31; O 89: -2.10 1.77 -0.07; Ga 31: 2.61 -0.25 -1.54; O 108: -1.80 -2.03 -0.72; O 126: -1.36 0.27 -2.53; O 165: -2.27 -0.50 1.95; Ga 37: -1.46 2.00 -1.85; O 166: 1.43 -3.16 0.25; O 94: 0.21 2.72 -1.78; O 149: -0.57 2.47 2.25; Ga 32: -2.98 -1.69 0.69; Ga 25: 1.57 -3.25 -1.58; In 6: -1.07 -1.72 3.31; O 78: 3.04 1.31 -2.39; Zn 54: -1.69 3.56 0.68", "about_this_form": ["The film doesn't go back once this defect is undone, so its changes include a lasting rearrangement."], "nuclei": [{"nucleus": "²H of atom 167", "is": "an H on metal", "neighbours_(and_how_many_O_each_metal_has)": "Ga at 1.63 Å (3 O), Zn at 1.77 Å (4 O); nearest O at 2.59 and 2.61 Å", "C_Q_MHz": {"r²SCAN": 0.069, "LAK": 0.071, "HSE06": 0.071}, "η": {"r²SCAN": 0.33, "LAK": 0.33, "HSE06": 0.33}}, {"nucleus": "¹⁷O of atom 153", "is": "the most changed O within 4 Å", "neighbours_(and_how_many_O_each_metal_has)": "In at 2.07 Å (4 O), Zn at 2.12 Å (4 O), In at 2.14 Å (5 O), In at 2.18 Å (5 O)", "from_the_defect_Å": 2.53, "in_the_perfect_film": "In at 2.06 Å (5 O), In at 2.10 Å (5 O), In at 2.12 Å (5 O), Zn at 2.23 Å (5 O)", "moved_from_there_Å": 0.27, "in_the_perfect_film_in_r²SCAN": {"C_Q_MHz": 4.04, "η": 0.5}, "C_Q_MHz": {"r²SCAN": -3.48, "LAK": -3.28, "HSE06": -3.69}, "η": {"r²SCAN": 0.81, "LAK": 0.81, "HSE06": 0.82}}, {"nucleus": "⁷¹Ga of atom 47", "is": "the nearest metal to an H on metal", "neighbours": "O at 1.81, 1.84 and 1.89 Å; H at 1.63 Å; nearest metal Ga at 2.99 Å", "from_the_defect_Å": 1.63, "in_the_perfect_film": "O at 1.81, 1.83, 1.86 and 1.90 Å; nearest metal Ga at 3.06 Å", "moved_from_there_Å": 0.15, "in_the_perfect_film_in_r²SCAN": {"C_Q_MHz": 15.2, "η": 0.87}, "C_Q_MHz": {"r²SCAN": 16.1, "LAK": 16.0, "HSE06": 16.5}, "η": {"r²SCAN": 0.49, "LAK": 0.48, "HSE06": 0.5}}], "other_atoms_within_4_Å": {"columns": "the atom (and its neighbours), its distance from the defect in Å, C_Q in MHz in the perfect film in r²SCAN, the same here in r²SCAN, LAK and HSE06, and η here in r²SCAN", "rows": ["Zn 50 (4 O and 1 H, was 5 O) 1.77 -13.3 18.0 18.2 18.1 0.33", "In 16 (4 O, was 5 O) 2.30 218 296 291 309 0.15", "O 106 (Ga3) 2.44 5.44 5.89 5.59 6.04 0.07", "O 122 (In2Ga) 2.54 5.36 5.89 5.38 6.20 0.27", "O 89 (GaZn3) 2.75 -2.60 -2.48 -2.34 -2.61 0.47", "Ga 31 (4 O) 2.80 13.3 16.3 16.2 16.9 0.46", "O 108 (InGa2) 2.81 6.36 6.24 5.77 6.50 0.34", "O 126 (Ga2Zn) 2.88 5.70 5.92 5.59 6.09 0.28", "O 165 (In2GaZn) 3.03 -2.35 -1.72 -1.71 -1.75 0.85", "Ga 37 (4 O) 3.09 10.1 13.5 13.4 13.9 0.37", "O 166 (In2Ga) 3.23 4.61 5.30 4.91 5.54 0.42", "O 94 (Ga2Zn) 3.26 -5.03 -4.50 -4.18 -4.73 0.93", "O 149 (In2Zn3) 3.39 -1.54 -1.60 -1.54 -1.67 0.68", "Ga 32 (4 O) 3.50 -13.0 -15.1 -15.1 -15.7 0.40", "Ga 25 (4 O) 3.74 14.6 18.5 18.5 19.1 0.08", "In 6 (5 O) 3.88 208 215 213 226 0.86", "O 78 (GaZn3) 3.94 -4.16 -4.07 -3.98 -4.16 0.55", "Zn 54 (4 O) 4.00 39.2 40.1 40.7 40.4 0.22"]}, "run_times": ["r²SCAN ground state, with core levels and field gradients, in VASP, 2 runs (168 atoms): 605 to 832 s each on 16 vCPUs (AMD EPYC).", "LAK ground state, with core levels and field gradients, in VASP (168 atoms): 864 s on 16 vCPUs (Intel Xeon).", "HSE06 ground state, with core levels and field gradients, in VASP (168 atoms): 3,345 s on 16 vCPUs (AMD EPYC)."]}